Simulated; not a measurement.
{"formula": "Ba3MgSb2O9", "space_group": "P6_3/mmc", "property": "point defect", "of": {"defect": "Al on Mg's site"}, "method": {"name": "r²SCAN supercell at one k-point, searched from several starting structures in PBEsol, corrected for its size, and set against HSE06's band edges", "program": "VASP 6.6.1, with our DFT code for the band edges and the permittivity, and pydefect 0.10.1 for the correction"}, "notes": ["Charges from +1 to −1 were calculated, in a supercell of 90 atoms whose images lie 10.1 Å apart. There, at one mean-value k-point, away from Γ, VASP relaxed eight defect structures with PBEsol, and then, with r²SCAN, the best at each charge that the defect held. A relaxation stops, often at its first step in the second functional, once it is predicted to gain under 4 meV more in the first or 8 meV in the second, and that gain is counted. One that runs out of steps may have up to 50 meV left. The size correction (after Kumagai and Oba) uses a static permittivity of 16 to 20 by axis.", "The remaining notes are on the crystal's structure and ground state.", "The gap in r²SCAN is typically 20 to 30% too narrow, by our tests."], "caution": "Some of these results are doubtful; see the notes after them.", "structure": {"cell": {"a": 5.859, "c": 14.459}, "sites": [["Ba", "2b", 0, 0, 0.25], ["Ba", "4f", "1/3", "2/3", 0.0891], ["Mg", "2a", 0, 0, 0], ["Sb", "4f", "1/3", "2/3", 0.6512], ["O", "6h", 0.5185, 0.037, 0.25], ["O", "12k", 0.1692, 0.3384, 0.5837]], "relaxed_in": "r²SCAN", "starting_structure": "a measured one from the Crystallography Open Database"}, "values": {"host_band_gap_eV": 4.82, "stable_charges": null, "transition_levels": [{"charges": "+1/0", "above_valence_band_eV": null, "below_conduction_band_eV": null}, {"charges": "0/-1", "above_valence_band_eV": null, "below_conduction_band_eV": null}], "formation_energy_with_fermi_level_at_valence_band_top_eV": {"+1": -2.54, "0": null, "-1": 5.74}, "formation_energy_with_fermi_level_in_mid_gap_eV": -0.13, "growth_for_these_energies": {"favours_the_defect": "most", "chemical_potentials_from_elements_at_0_K_eV": {"Al": -5.25, "Mg": -4.73}, "in_equilibrium_with": ["solid Ba₄Sb₂O₉ (structure by analogy)", "solid BaSb₂O₆ from the Materials Project", "solid BaAl₂O₄ from the Materials Project", "solid Ba₂Sb₂O₅ from the Materials Project"]}, "unpaired_electrons": {"+1": 0, "0": 1, "-1": 0}}, "ground_state": {"method": "r²SCAN", "program": "our DFT code", "energy_above_hull_meV_per_atom": 0, "magnetic_order": "none"}, "notes_on_the_results": {"notes": ["Aligned by the mean electrostatic potential, HSE06's valence-band top lies 0.83 eV below r²SCAN's, and its conduction-band bottom 0.29 eV above r²SCAN's, whose gap is 3.70 eV with the supercell's settings. These values leave out spin–orbit coupling, which hardly changes the ground state's gap. Unless it is said below, a deep level stays put while those edges move, so its depth changes by that edge's shift.", "The charges' crossing (+1/−1) lies 4.14 eV above the valence-band top.", "At a charge of +1, it has 6 O at 1.99 Å, where Mg had 6 O at 2.10 Å. At a charge of −1, it has 6 O at 1.81 to 2.04 Å, where Mg had 6 O at 2.10 Å. At a charge of 0 the defect has the localised electron. 31% of its orbital is on one Sb, with 59% in all on six O nearby. The Sb's 6 bonds to O, of 1.93 to 2.09 Å, lengthen by between 0.05 and 0.23 Å.", "The following capture's numbers are only for information, and aren't settled, since the energy of one of its two charges isn't. At a charge of 0 the defect can capture a hole from the valence-band top, which frees 3.99 eV. The atoms then move, by 2.3 amu^½ Å in mass-weighted distance, and give 1.58 eV to phonons, so the emission peaks at 2.41 eV. Of that relaxation, 0.31 eV is the correction for the cell's size, mostly for the ions' polarisation beyond it. The motion and its forces are only those within the cell. By the forces that set off that motion, the phonons' mean energy is 64 meV, and so the Huang–Rhys factor is 25. That makes the band 0.75 eV wide at half its height in the cold, and 0.81 eV at 300 K. The two states' parabolas cross 0.92 eV up, which is the classical barrier to capture without light. Any error in HSE06's gap passes into these energies.", "At a charge of −1 the extra electrons spread widely from each of the search's usual starting structures that settled in PBEsol, whose conduction band lies too low. So two distorted starting structures were relaxed again at a k-point where that band lies 0.62 eV higher. The lowest structure that kept those electrons localised was relaxed in r²SCAN at the usual k-point, and kept them there too.", "At a charge of 0 the electron is loosely trapped. In our tests such ones came out up to 1.1 eV deeper than in HSE06, so that charge's energy and levels aren't settled.", "These numbers aren't settled, and are only for information. The charges that came out stable are +1, 0 and −1. With the Fermi level at the valence-band top, the formation energy came out at 1.45 eV at a charge of 0. A localised carrier's energy is from an orbital of the distorted cell without it, and moves with its band edge from r²SCAN to HSE06. Counted from the valence-band top, the runs put the level (+1/0) at 3.99 eV and the level (0/−1) at 4.29 eV.", "O₂ is taken as no richer than at 1000 K and 1 bar, and all else is at 0 K. With the Fermi level less than 2.54 eV above the valence-band top its energy is below zero, so it would form until it had pushed the Fermi level back.", "Only the nearest neighbours are listed, so longer bonds may be left out. HSE06 often makes so wide a gap too narrow, by a few tenths of an eV or, in the widest, by over 2 eV, so levels may lie further from one edge or both than is given, and one just inside the true gap may be missed. The edges' error also passes into the formation energies of charged states, and of those with a shallow or localised carrier."], "on_the_method": {"known_error": "Twenty donors' levels were 0.15 eV from measured ones on average, but the seven deeper than 0.1 eV were 0.4 off and the worst 1.4; formation energies were 0.5 eV off for Schottky and Frenkel pairs, nearly all in halides, and a like calculation of neutral oxygen vacancies was 0.8 eV off."}}, "run_times": {"this_property": ["Our DFT code, HSE06 single point with band energies (30 atoms, 32 k-points, bands at 1 k-point): 1.9 min on 16 vCPUs (AMD EPYC).", "Our DFT code, r²SCAN single point with band energies (30 atoms, 50 k-points, bands at 4 k-points): 24 s on 4 vCPUs (AMD EPYC).", "Our DFT code, r²SCAN DFPT Γ-point phonons, permittivity and Born charges with their ground state (30 atoms, 32 k-points, further k-points of its own for the field's response): 2.5 min on 16 vCPUs (Intel Xeon).", "pydefect, finite-size charge corrections, 11 runs: 2 to 6 s each on 4 vCPUs (AMD EPYC), summing to 33 s.", "Its runs, timed or not, include those on the perfect crystal, and any on an element, but not those behind its hull of competing phases."]}}